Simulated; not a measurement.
{"title": "the dangling bond of (*Si)₂(*SiCl)Si• taking Br from Br₂, on Si(100)-(2×1), with one Cl on each dimer atom", "sort": "a dangling bond's halogenation", "process": "chemical etching, by neutral molecules or atoms in a vacuum, with no ions, light or solvent", "equation": "(*Si)₂(*SiCl)Si• + Br₂(g) → (*Si)₂(*SiCl)SiBr + Br(g)", "notation": "A star marks an atom that is bound to the rest of the solid, a dot a dangling bond, and (g) one molecule or atom in the gas.", "surface": "Si(100)-(2×1), with one Cl on each dimer atom. On the reacting Si atom, Cl was taken off, which leaves a dangling bond.", "molecules": ["Br₂, bromine"], "series": [{"series": "A dangling bond takes a halogen from a molecule (the surface: Si(100)-(2×1), with one Cl on each dimer atom; the site: 1; the atom's end groups: none; the atom's bonds to the solid: 3)", "what_changes": "the etchant", "here": "Br₂"}, {"series": "A dangling bond takes a halogen from a molecule (the etchant: Br₂; the atom's end groups: none; the atom's bonds to the solid: 3)", "what_changes": "the surface and its site", "here": "Si(100)-(2×1), with one Cl on each dimer atom; site 1; (*Si)₂(*SiCl)Si"}], "method": {"slab": "The slab was cut from the bulk crystal, with 7 atomic layers and an H-capped back. The lowest 2 layers and their H are held. For this record DFT relaxed all but the 32 held atoms of the slab's 79 (Si₅₆H₁₆Cl₇), in a periodic cell of 10.87 by 10.87 Å at 90° (1.18 nm²) that is 27.5 Å high.", "dft": "Plane-wave PAW DFT, with a cutoff of 510 eV (around which the plane waves fade out), a 2×2 mesh of k-points shifted from Γ by 0.5 and 0.5 of a step, Gaussian smearing of 0.01 eV and a dipole correction. Each gas is one molecule in a box, at the same cutoff. Structures were converged on r²SCAN+rVV10's own forces, to 0.03 eV/Å unless a doubt says otherwise, by our optimiser, in which a learned potential only chooses the next point. Each energy is then a single point with a search for lower electronic states, magnetic ones included. The values in HSE06-D3(BJ), rev-vdW-DF2 and RPBE are such single points on r²SCAN+rVV10's structures, and not those methods' own minima or saddles. RPBE has no dispersion term, so can put a state that dispersion binds, as it does a large adsorbed molecule, far too high. The values on a finer k-mesh are single points on the same structures.", "search": "Paths were searched with the potential PET-MAD (PET-MAD-S 1.6, learned from r²SCAN without spin), with D3(BJ) added. From 1 choice of reacting atoms it relaxed 80 poses with the bonds half made, tried to climb from 16 of them to saddles, and drove the bonds from 10 other starts, and found 10 paths, repeats included. One of the lowest paths was then tried in DFT. A lower path, or another reaction altogether, may exist. Any barrier between the gas and the path's start wasn't searched for in DFT. Beside those counts, a second search from 33 new starts, with another learned potential, offered DFT one further path. The lowest product was also sought by a second search, from new starts.", "clusters": "A value “on a cluster” is the slab's in HSE06-D3(BJ), plus the named method's less HSE06-D3(BJ)'s on H9Br2Si4, which is cut from each structure around the reacting atoms, with H on its 9 cut bonds. A gas is its own cluster. Those runs are the DFT code's, all-electron and scalar-relativistic, with the functionals in x2c-TZVPPall with added diffuse functions, and with no counterpoise correction. CCSD(T) is on restricted Hartree–Fock orbitals, with a frozen core and frozen natural orbitals, in x2c-TZVPPall, and MP2 adds the step to x2c-QZVPPall with diffuse functions, without extrapolating. Whatever the cluster leaves out, such as most of a molecule's binding by dispersion, stays the hybrid's. As a test of the cut, the change from r²SCAN+rVV10 to HSE06-D3(BJ) in the reaction energy differs by 0.01 eV between cluster and slab, or 0% of that value.", "zero_point_terms": "They are harmonic, from the vibrations of 6 atoms at and around the reacting bonds, with all the others held.", "warnings": "The optimiser's points go through the program's interface for dynamics, which can warn of a trajectory's energy whenever the search jumps to an unrelated structure. A real change of electronic state at a given structure shows against its single point, and is then listed as a doubt."}, "known_errors": ["For five abstractions of H from silanes and germane by H or Br atoms in the gas, whose measured activation energies are 0.03 to 0.22 eV, r²SCAN+rVV10 and HSE06-D3(BJ) gave no barrier, and CCSD(T) on r²SCAN+rVV10's paths was 67% too low, so all missed our mark.", "In a random 44 steps with a whole barrier, a harder search from another seed moved that by a mean 0.04 eV (3%), and lowered no highest saddle by over 0.05 eV, but in two it found only a barrier 0.3 or 0.5 eV (5 or 48%) higher. Of eight with a partial or stray path, it lowered one by 1.05 eV (75% of those barriers' mean). Of 11 with no barrier, it gave a saddle in one. ", "Energies are electronic ones, extrapolated to no smearing, with no zero-point, thermal or entropy terms and no spin–orbit coupling. They hold for this slab and coverage, and the slab's size wasn't varied for this case."], "doubts": ["Semilocal DFT spreads an unpaired electron too widely, which usually lowers a radical's barriers, and can remove them.", "Spin–orbit coupling is left out. It would lower the freed halogen atom, so the reaction energy is too high, and more so for Br than for Cl."], "reacting_bonds": {"mechanism_searched": "The reacting Si atom takes Br from the molecule, whose rest leaves as a radical.", "site_and_mechanism": "directly", "bonds_to_form": ["Si49–Br80"], "bonds_to_break": ["Br80–Br81"]}, "outcome": "No barrier was found along this path. DFT followed it downhill to the reacted state. It starts 0.16 eV below the reactants apart, with the gas's nearest atom 4.1 Å from one of the surface's. The step's largest rise is from the path's end to the products apart.", "values": [{"quantity": "barrier from the path's start to its end", "definition": "No saddle was found, in r²SCAN+rVV10. The other methods didn't test that.", "eV": {"r²SCAN+rVV10": 0.0}}, {"quantity": "largest rise", "definition": "Each method's own largest rise from one state to a later one, between the reactants and the products, among the states that it calculated. In r²SCAN+rVV10 it's from the path's end to the products apart.", "eV": {"r²SCAN+rVV10": 0.35, "CCSD(T) on a cluster": 0.14, "HSE06-D3(BJ)": 0.32, "rev-vdW-DF2": 0.42, "RPBE": 0.11, "ωB97M-V on a cluster": 0.17, "r²SCAN+rVV10 on a finer k-mesh": 0.36}, "agreement": "The slab's 3 methods with dispersion span 0.10 eV, or 29% of r²SCAN+rVV10's value.", "zero_point_term_to_add_eV": {"r²SCAN+rVV10": -0.01}}, {"quantity": "reaction energy", "definition": "The energy of the products apart less that of the reactants apart. It's negative where the step releases energy. The surface after was relaxed from this path's end, and may not be in its lowest form.", "eV": {"r²SCAN+rVV10": -1.38, "CCSD(T) on a cluster": -1.57, "HSE06-D3(BJ)": -1.44, "rev-vdW-DF2": -1.19, "RPBE": -0.93, "ωB97M-V on a cluster": -1.64, "r²SCAN+rVV10 on a finer k-mesh": -1.38}, "agreement": "The slab's 3 methods with dispersion agree on the sign, and span 0.25 eV, or 18% of r²SCAN+rVV10's value. RPBE, without dispersion, has the same sign as r²SCAN+rVV10.", "zero_point_term_to_add_eV": {"r²SCAN+rVV10": 0.01}}, {"quantity": "reaction energy before anything leaves", "definition": "The energy of the path's end less that of the reactants apart.", "eV": {"r²SCAN+rVV10": -1.73, "CCSD(T) on a cluster": -1.71, "HSE06-D3(BJ)": -1.75, "rev-vdW-DF2": -1.61, "RPBE": -1.04, "ωB97M-V on a cluster": -1.81, "r²SCAN+rVV10 on a finer k-mesh": -1.73}, "agreement": "The slab's 3 methods with dispersion agree on the sign, and span 0.14 eV, or 8% of r²SCAN+rVV10's value. RPBE, without dispersion, has the same sign as r²SCAN+rVV10.", "zero_point_term_to_add_eV": {"r²SCAN+rVV10": 0.02}}, {"quantity": "desorption energy of what leaves", "definition": "The energy of the products apart less that of the path's end. It includes the surface's relaxation afterwards, and no barrier to it was searched for.", "eV": {"r²SCAN+rVV10": 0.35, "CCSD(T) on a cluster": 0.14, "HSE06-D3(BJ)": 0.32, "rev-vdW-DF2": 0.42, "RPBE": 0.11, "ωB97M-V on a cluster": 0.17, "r²SCAN+rVV10 on a finer k-mesh": 0.36}, "agreement": "The slab's 3 methods with dispersion agree on the sign, and span 0.10 eV, or 29% of r²SCAN+rVV10's value. RPBE, without dispersion, has the same sign as r²SCAN+rVV10.", "zero_point_term_to_add_eV": {"r²SCAN+rVV10": -0.01}}], "notes": ["A separate search over sites and conformers found no product of this equation alone that lies more than 0.05 eV below this path's."], "states": {"about": "All of these are r²SCAN+rVV10's, unless a key names another method. An atom's number is its place in the cell, and a bonded neighbour is any atom within about 1.3 times the sum of the covalent radii, which at a saddle can be a mere contact. Energies count from the surface before the step, with any arriving gas far away. Bader's charges are left out where their basins were doubtful, and on a slab with covalent bonds between like atoms, where their signs can mislead. Löwdin's are on another scale, and are too positive by the electrons that their orbitals miss, as their mean shows. Atoms' moments are Hirshfeld's. A slab's gap and edges are those of the whole thin slab at its k-points, surface states and underside included, so they aren't the material's own. Those points omit Γ, so they can overstate even the slab's gap, and serve only to compare states. Where a molecule has no bound empty level, its LUMO is a state of its box. The dipole is the whole cell's, and is positive where its positive end is on top.", "in_order": [{"state": "the surface before the step", "is": "a minimum", "bonded_neighbours_Å": {"Si49": "Si41 2.34, Si48 2.34, Si52 2.40"}, "loewdin_charges_e": {"Si49": 0.06, "mean of all atoms": 0.04}, "moments_muB": {"cell": 1.0, "Si49": 0.6}, "gap_eV": {"r²SCAN+rVV10": 1.13, "HSE06-D3(BJ)": 1.47}, "band_edges_from_the_vacuum_eV": {"r²SCAN+rVV10": {"highest_filled": -6.07, "lowest_empty": -4.94}, "HSE06-D3(BJ)": {"highest_filled": -6.31, "lowest_empty": -4.85}}, "dipole_e_Å": -0.62}, {"state": "the arriving gas", "is": "a molecule of Br₂", "lengths_Å": {"Br80–Br81": 2.29}, "bonded_neighbours_Å": {"Br80": "Br81 2.29", "Br81": "Br80 2.29"}, "loewdin_charges_e": {"Br80": 0.03, "Br81": 0.03, "mean of all atoms": 0.03}, "homo_lumo_gap_eV": {"r²SCAN+rVV10": 2.65, "HSE06-D3(BJ)": 3.71}}, {"state": "the path's start", "is": "no minimum, but the point from which DFT's free relaxation began, as the potential's search placed it", "energy_eV": -0.16, "lengths_Å": {"Si49–Br80": 4.32, "Br80–Br81": 2.29}}, {"state": "the path's end", "is": "a minimum", "energy_eV": -1.73, "lengths_Å": {"Si49–Br80": 2.25, "Br80–Br81": 2.95}, "bonded_neighbours_Å": {"Si49": "Br80 2.25, Si48 2.35, Si41 2.36, Si52 2.42", "Br80": "Si49 2.25", "Br81": "none"}, "loewdin_charges_e": {"Si49": 0.26, "Br80": -0.02, "Br81": -0.18, "mean of all atoms": 0.04}, "moments_muB": {"cell": 1.0, "Br81": 0.75, "Br80": 0.17}, "gap_eV": {"r²SCAN+rVV10": 0.68, "HSE06-D3(BJ)": 1.3}, "dipole_e_Å": -0.94}, {"state": "the surface after the step", "is": "a minimum", "lengths_Å": {"Si49–Br80": 2.22}, "bonded_neighbours_Å": {"Si49": "Br80 2.22, Si48 2.35, Si41 2.36, Si52 2.42", "Br80": "Si49 2.22"}, "loewdin_charges_e": {"Si49": 0.29, "Br80": -0.14, "mean of all atoms": 0.04}, "gap_eV": {"r²SCAN+rVV10": 1.5, "HSE06-D3(BJ)": 1.95}, "band_edges_from_the_vacuum_eV": {"r²SCAN+rVV10": {"highest_filled": -6.18, "lowest_empty": -4.68}, "HSE06-D3(BJ)": {"highest_filled": -6.51, "lowest_empty": -4.56}}, "dipole_e_Å": -0.64}, {"state": "the leaving gas", "is": "an atom of Br", "bonded_neighbours_Å": {"Br81": "none"}, "loewdin_charges_e": {"Br81": 0.01, "mean of all atoms": 0.01}, "moments_muB": {"molecule": 1.0, "Br81": 1.0}}]}, "structures": {"about": "Positions in Å of the reacting groups and the atoms that hold them, with the vacuum along +z. The minima and saddles are r²SCAN+rVV10's. The slab is periodic in its plane, so two bonded atoms may be printed a cell apart.", "the path's start": "Si41 4.13 6.73 13.73; Si48 1.42 4.02 13.73; Si49 3.24 4.92 14.91; Si52 4.93 3.22 14.95; Br80 2.89 4.76 19.21; Br81 2.50 3.23 20.88", "the path's end": "Si41 4.15 6.73 13.73; Si48 1.42 4.00 13.72; Si49 3.23 4.91 14.92; Si52 4.95 3.21 14.94; Br80 2.72 5.53 17.02; Br81 2.73 3.58 19.24"}, "run_times": ["r²SCAN+rVV10 relaxation, with the learned potential PET-MAD choosing the steps, 6 runs (79 to 81 atoms): 51 to 478 s each on 16 vCPUs (AMD EPYC, Intel Xeon).", "r²SCAN+rVV10 single point, with a search for lower electronic states, 9 runs (79 to 81 atoms): 60 to 271 s each on 16 vCPUs (AMD EPYC, AMD EPYC 9755, Intel Xeon, Intel Xeon 6975P-C, Intel Xeon Platinum 8488C).", "search for the step's paths with the learned potential PET-MAD and D3(BJ) (81 atoms): 426 s on 16 vCPUs (Intel Xeon).", "starts for a second search with the learned potential PET-MAD and D3(BJ) (81 atoms): 163 s on 8 vCPUs (Intel Xeon).", "searches for saddles and their ends with a learned potential, and not DFT (81 atoms): 9 s on one shared H100.", "single points on a second search's paths with the learned potential PET-MAD and D3(BJ) (81 atoms): 29 s on 4 vCPUs (Intel Xeon).", "r²SCAN+rVV10 relaxation of a molecule in the DFT code, with the learned potential PET-MAD choosing the steps, 2 runs (1 to 2 atoms): 9 to 67 s each on 8 vCPUs (AMD EPYC).", "r²SCAN+rVV10 single point of a molecule in the DFT code, with a search for lower electronic states, 4 runs (1 to 2 atoms): 12 to 131 s each on 8 vCPUs (AMD EPYC, AMD EPYC 9755).", "r²SCAN+rVV10 search for saddles and their ends in the DFT code, with the learned potential PET-MAD choosing the steps (81 atoms): 238 s on 16 vCPUs (AMD EPYC).", "search for the lowest product with the learned potential PET-MAD and D3(BJ) (81 atoms): 87 s on 16 vCPUs (AMD EPYC).", "first guesses at the step's saddles with the learned potential PET-MAD and D3(BJ) (81 atoms): 238 s on 16 vCPUs (AMD EPYC).", "relaxations with a learned potential, and not DFT (80 atoms): 4 s on one shared H100.", "checks of the proposed structures with the learned potential PET-MAD and D3(BJ) (81 atoms): 22 s on 8 vCPUs (AMD EPYC).", "rev-vdW-DF2 single point of a molecule in the DFT code, with a search for lower electronic states, 2 runs (1 to 2 atoms): 9 to 55 s each on 8 vCPUs (AMD EPYC).", "RPBE single point of a molecule in the DFT code, with a search for lower electronic states, 2 runs (1 to 2 atoms): 5 to 26 s each on 8 vCPUs (AMD EPYC).", "HSE06-D3(BJ) single point of a molecule in the DFT code, with a search for lower electronic states, 2 runs (1 to 2 atoms): 8 to 24 s each on 8 vCPUs (AMD EPYC).", "rev-vdW-DF2 single point, with a search for lower electronic states (79 atoms): 71 s on 16 vCPUs (AMD EPYC).", "RPBE single point, with a search for lower electronic states (79 atoms): 48 s on 16 vCPUs (AMD EPYC).", "HSE06-D3(BJ) single point, with a search for lower electronic states (79 atoms): 17 s on one H200.", "rev-vdW-DF2 single points on 2 structures in the DFT code, with a search for lower electronic states (81 atoms): 114 s on 16 vCPUs (AMD EPYC).", "RPBE single points on 2 structures in the DFT code, with a search for lower electronic states (81 atoms): 78 s on 16 vCPUs (AMD EPYC).", "HSE06-D3(BJ) single points on 2 structures in the DFT code, with a search for lower electronic states (81 atoms): 719 s on 16 vCPUs (Intel Xeon).", "r²SCAN+rVV10 single points on 2 structures in the DFT code, with a search for lower electronic states (81 atoms): 310 s on 16 vCPUs (AMD EPYC).", "r²SCAN+rVV10 force constants by finite differences in the DFT code, 3 runs (79 to 81 atoms): 290 to 1,157 s each on 16 vCPUs (AMD EPYC, Intel Xeon).", "r²SCAN+rVV10 force constants by finite differences in the DFT code, 2 runs (1 to 2 atoms): 21 to 67 s each on 8 vCPUs (AMD EPYC).", "single points of a molecule or a capped cluster in HSE06-D3(BJ), ωB97M-V, r²SCAN+rVV10, in a triple-zeta basis, in the DFT code, 5 runs (1 to 15 atoms): 3 to 95 s each on 8 vCPUs (AMD EPYC, Intel Xeon).", "CCSD(T) of a molecule or a capped cluster in a triple-zeta basis, with MP2 in a quadruple-zeta one, in the DFT code, 3 runs (1 to 13 atoms): 4 to 158 s each on 8 vCPUs (AMD EPYC).", "CCSD(T) of a molecule or a capped cluster in a triple-zeta basis, with MP2 in a quadruple-zeta one, in the DFT code, 2 runs (14 to 15 atoms): 35 to 526 s each on 16 vCPUs (AMD EPYC, Intel Xeon)."]}